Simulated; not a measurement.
{"formula": "Ce2Ni21B6", "space_group": "Fm-3m", "property": "plasma frequency and Fermi velocity", "method": {"name": "r²SCAN", "program": "The DFT code and BoltzTraP2 26.3.1", "known_error": "In our tests on 28 metals, its plasma frequencies missed the measured ones by 13% in the median and were mostly too high, most of all in the magnets Fe and FeSn, at 1.7 and 2.6 times the measured."}, "notes": ["BoltzTraP2 interpolated the bands from 73 irreducible k-points. The sums over the Fermi surface are at 300 K, without spin–orbit coupling. The plasma frequency is Drude's, unscreened. All electrons are taken to have one mean free path λ, which isn't calculated. Correlations that make electrons heavier are left out.", "Where Ce's 4f states lie at the Fermi level, their correlation can make the real velocity and plasma frequency far lower.", "The remaining notes are on the crystal's structure and ground state.", "r²SCAN leaves the 4f electron of trivalent Ce at the Fermi level, which can make an insulator a metal. A partly filled 4f shell has several states in r²SCAN, and a calculation can end in one that is up to 0.1 eV per atom above the lowest."], "values": {"plasma_frequency_eV": 2.63, "rms_fermi_velocity_1e5_m_per_s": 1.84, "resistivity_times_mean_free_path_1e-16_ohm_m2": 14.9}, "structure": {"cell": {"a": 10.598}, "sites": [["Ce", "8c", 0.25, 0.25, 0.25], ["Ni", "4a", 0, 0, 0], ["Ni", "32f", 0.3867, 0.3867, 0.3867], ["Ni", "48h", 0, 0.1686, 0.1686], ["B", "24e", 0.2682, 0, 0]], "relaxed_in": "r²SCAN", "starting_structure": "a measured one from the Crystallography Open Database"}, "ground_state": {"method": "r²SCAN", "program": "dft", "energy_above_hull_meV_per_atom": 13, "magnetic_order": "none"}, "notes_on_the_results": {"notes": ["On their own k-mesh, these sums have 0.80 states per eV and atom at the Fermi level."]}, "run_times": {"this_property": ["r²SCAN single point with band energies, 5 runs (29 atoms, 6×6×6 k-mesh): from 9 s (bands at 35 k-points) to 1.8 min (bands at 320 k-points) on 16 vCPUs (AMD EPYC), summing to 3.6 min.", "BoltzTraP2, band interpolation and Boltzmann transport, 3 runs (29 atoms): from 7 s (14 bands, 20 irreducible k-points) to 7 s (15 bands, 73 irreducible k-points) on 4 vCPUs (AMD EPYC), summing to 21 s.", "Together these used 60 vCPU-minutes."]}}